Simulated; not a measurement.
{"formula": "Rb7NaSi8", "space_group": "Pa-3", "property": "Bader charges", "method": {"name": "r²SCAN, with Bader's analysis of the density", "program": "our DFT code", "known_error": "In our tests on over 100 crystals, our DFT code's and VASP's mean charges of an element differed by 0.01 e in the median, and by about 0.3 e at most, in perchlorates, where our DFT code's match a calculation with all the electrons."}, "notes": ["Sites are numbered by element in the order of the structure's list, and are given only where an element's atoms differ by 0.05 e or more.", "A Bader charge is not an oxidation state: in a salt it's usually smaller, and in an alloy it also counts how the atoms share the space.", "Our own script averages the atoms' charges, and gives any maximum of the density on a bond between two like atoms of a non-metal or metalloid to those atoms.", "The remaining notes are on the crystal's structure and ground state.", "The gap in r²SCAN is typically 20 to 30% too narrow, by our tests."], "values": {"mean_charges_e": {"Rb": 0.75, "Na": 0.79, "Si": -0.75}, "charges_of_unlike_sites_e": {"Rb1": 0.79, "Rb2": 0.74, "Si1": -0.66, "Si2": -0.78}, "mean_basin_volumes_Å3": {"Rb": 32.6, "Na": 10.3, "Si": 39.6}}, "structure": {"cell": {"a": 13.074}, "sites": [["Rb", "4a", 0, 0, 0], ["Rb", "24d", 0.042, 0.2254, 0.3132], ["Na", "4b", 0.5, 0.5, 0.5], ["Si", "8c", 0.3017, 0.3017, 0.3017], ["Si", "24d", 0.0616, 0.7013, 0.9231]], "relaxed_in": "r²SCAN", "starting_structure": "a calculated one from the Materials Project"}, "ground_state": {"method": "r²SCAN", "program": "our DFT code", "energy_above_hull_meV_per_atom": 0, "magnetic_order": "none"}, "run_times": {"this_property": ["Our DFT code, r²SCAN single point with Bader charges (64 atoms, 3×3×3 k-mesh): 37 s on 16 vCPUs (Intel Xeon)."]}}